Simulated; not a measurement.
{"formula": "As2TeSe2", "space_group": "R3m", "property": "phonon spectrum", "method": {"name": "harmonic phonons by finite displacements in r²SCAN+rVV10", "program": "Our DFT code for the forces and phonopy 4.13 for the interpolation, with our own scripts for the force constants and sums", "known_error": "In our tests of r²SCAN, 11 of 136 crystals with a measured structure had an imaginary mode, and in 7 crystals whose lowest mode was at 20i to 73i cm⁻¹, VASP's lay within 9 cm⁻¹ of it."}, "notes": ["The force constants are from frozen waves at 4 distinct wavevectors, on a superlattice that is at least 7 Å across.", "The LO–TO splitting is from Born charges and ε∞ found by perturbation theory in our DFT code with r²SCAN.", "The zone's boundary is listed only where a wave doubles the cell.", "The dispersion's lines are in the reciprocal axes of the conventional cell, and run from Γ up to the wave that doubles the primitive cell. A point with * is interpolated, which is least sure for the lowest branches, and can make a real mode imaginary. At ζ = 0 the longitudinal modes have their shift for that direction. On a superlattice under 10 Å across, a low mode with * can be off by half or more, as one was in our test of HfVGe.", "A negative frequency is an imaginary one.", "Wavevectors q are in the reciprocal axes of the conventional cell.", "The values leave out spin–orbit coupling.", "The remaining notes are on the crystal's structure and ground state.", "Without spin–orbit coupling, a narrow gap in r²SCAN+rVV10 of a compound of Sb, Te, Hg or Tl can be too wide as well as too narrow.", "With spin–orbit coupling a gap in r²SCAN+rVV10 is usually too narrow, so it needn't be nearer the real one than the gap without."], "caution": "Some of these results are doubtful; see the notes after them.", "structure": {"cell": {"a": 3.866, "c": 28.67}, "sites": [["As", "3a", 0, 0, 0], ["As", "3a", 0, 0, 0.214], ["Te", "3a", 0, 0, 0.3909], ["Se", "3a", 0, 0, 0.6059], ["Se", "3a", 0, 0, 0.8313]], "relaxed_in": "r²SCAN+rVV10", "starting_structure": "a calculated one from the Alexandria database"}, "values": {"has_imaginary_modes": true, "most_imaginary_frequency_cm-1": -32, "most_imaginary_at": "q = (0, 1/2, 1)", "highest_frequency_cm-1": 236, "optical_frequencies_at_gamma_cm-1": [27, 27, 58, 58, 90, 141, 141, 147, 147, 157, 208, 236], "frequencies_at_zone_boundary_cm-1": {"q = (0, 1/2, 1)": [-32, 17, 75, 76, 88, 90, 96, 117, 126, 134, 140, 140, 151, 176, 216], "q = (1/2, 0, 1/2)": [-32, -29, 74, 76, 87, 89, 99, 115, 130, 131, 139, 141, 151, 172, 216], "q = (0, 0, 3/2)": [13, 13, 32, 50, 50, 75, 75, 83, 142, 142, 144, 144, 162, 223, 236]}, "dispersion_cm-1": {"(ζ, 0, 0)": {"ζ = 0": [0, 0, 0, 27, 55, 58, 90, 141, 141, 147, 147, 157, 180, 208, 236], "ζ = 3/8*": [-5, 23, 68, 72, 92, 93, 105, 123, 124, 130, 136, 148, 156, 178, 214], "ζ = 3/4*": [42, 51, 62, 65, 84, 96, 98, 122, 130, 135, 137, 169, 181, 191, 209], "ζ = 9/8*": [28, 38, 50, 51, 69, 78, 81, 136, 140, 141, 144, 165, 176, 211, 224], "ζ = 3/2": [-32, 17, 75, 76, 88, 90, 96, 117, 126, 134, 140, 140, 151, 176, 216]}, "(ζ, ζ, 0)": {"ζ = 0": [0, 0, 0, 27, 55, 58, 90, 141, 141, 147, 147, 157, 180, 208, 236], "ζ = 1/6*": [33, 44, 69, 73, 87, 97, 102, 119, 126, 132, 133, 166, 181, 188, 195], "ζ = 1/4*": [39, 50, 75, 86, 90, 100, 108, 118, 124, 127, 135, 148, 149, 176, 186], "ζ = 1/3*": [47, 60, 81, 85, 90, 106, 110, 124, 127, 128, 132, 135, 157, 161, 168], "ζ = 1/2": [-32, 17, 75, 76, 88, 90, 96, 117, 126, 134, 140, 140, 151, 176, 216]}, "(0, 0, ζ)": {"ζ = 0": [0, 0, 0, 27, 27, 58, 58, 92, 141, 141, 147, 147, 162, 220, 236], "ζ = 3/8*": [6, 6, 12, 35, 35, 58, 58, 90, 141, 141, 147, 147, 162, 220, 236], "ζ = 3/4*": [10, 10, 22, 45, 45, 63, 63, 88, 141, 141, 146, 146, 162, 221, 236], "ζ = 9/8*": [12, 12, 30, 49, 49, 71, 71, 84, 141, 141, 145, 145, 162, 223, 236], "ζ = 3/2": [13, 13, 32, 50, 50, 75, 75, 83, 142, 142, 144, 144, 162, 223, 236]}}, "density_of_states": {"bin_width_cm-1": 20, "percent_of_modes": [1, 5, 7, 11, 15, 7, 23, 9, 8, 5, 5, 1], "percent_imaginary": 1.3}, "mean_frequency_cm-1": null, "zero_point_energy_meV_per_atom": null, "vibrational_entropy_J_per_K_mol_atoms": null, "isochoric_heat_capacity_J_per_K_mol_atoms": null}, "ground_state": {"method": "r²SCAN+rVV10", "program": "our DFT code", "energy_above_hull_meV_per_atom": 21, "magnetic_order": "none"}, "notes_on_the_results": {"notes": ["There are imaginary modes at 2 of the 4 wavevectors that were calculated. The lowest calculated mode is 32i cm⁻¹ at q = (0, 1/2, 1). It has 85% of its kinetic energy on As and 12% on Se. As moves furthest. So the crystal would distort at 0 K, unless zero-point motion prevents it. Heat can make such a structure stable, which harmonic phonons can't show.", "The optical frequencies at Γ are without the shift of the longitudinal modes, which takes none above the highest.", "The sums over the modes don't count as values, since they need every mode to be real. With every imaginary mode, which is 1.3% of all, taken as a real one of the same size, the sums over the zone give a mean frequency of 114 cm⁻¹, a zero-point energy of 21.3 meV per atom, and at 298 K an entropy of 43.4 and a heat capacity of 24.2 J/(K·mol of atoms)."]}, "run_times": {"this_property": ["Our DFT code, r²SCAN+rVV10 single point (5 atoms, 512 k-points): 24 s on 4 vCPUs (AMD EPYC).", "Our DFT code, r²SCAN+rVV10 single point, 35 runs: from 12 s (5 atoms, 512 k-points) to 36 s (10 atoms, 256 k-points) on 16 vCPUs (AMD EPYC), summing to 14 min.", "Our DFT code, r²SCAN DFPT permittivity and Born charges with their ground state (5 atoms, 432 k-points, 2,000-point k-mesh for the density and further k-points of its own for the field's response): 56 s on 16 vCPUs (AMD EPYC).", "phonopy, phonon spectrum and thermal properties from given force constants (5 atoms): 2 s on 4 vCPUs (AMD EPYC).", "phonopy, phonon density of states from given force constants (5 atoms): 2 s on 4 vCPUs (AMD EPYC).", "phonopy, phonon dispersion from given force constants (5 atoms): 2 s on 4 vCPUs (AMD EPYC).", "Together these used 3.9 vCPU-hours."]}}